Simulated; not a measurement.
{"formula": "Pb8Fe3F24", "space_group": "P-1", "property": "effective masses", "method": {"name": "r²SCAN+U without spin–orbit coupling or phonons, as the bare bands' conductivity masses, averaged over each edge's carriers at 300 K", "program": "The DFT code and BoltzTraP2 26.3.1"}, "notes": ["A carrier's mass is the harmonic mean over directions.", "The distance to the next band is the least at one k-point, among the states within 0.1 eV of the edge.", "A density-of-states mass is that of one band with both spins which would hold as many carriers.", "Spin–orbit coupling on its heavy atoms can change the masses markedly.", "The moments are held in their order, which a real crystal may have lost at 300 K. Another order, even of nearly the same energy, can halve or double a heavy mass.", "Values are capped at 50 mₑ. A heavier mass is only rough, and the interpolation's noise can make it far too light.", "These masses can depend strongly on the U, and with the same U two codes differed by a quarter in one of our tests. Real carriers in such a crystal may hop as small polarons, which are left out.", "Coordinates of k are in the reciprocal axes of the conventional cell.", "The remaining notes are on the crystal's structure and ground state.", "In our tests on five chlorides and bromides, the gap in r²SCAN with a U was up to 1.5 eV too narrow. We have tested no fluoride, whose gap may be several eV too narrow.", "r²SCAN+U can choose the wrong magnetic order, or give one to a crystal that really has none."], "caution": "Some of these results are doubtful; see the notes after them.", "structure": {"cell": {"a": 5.61, "b": 9.4, "c": 10.405, "alpha": 74.82, "beta": 74.87, "gamma": 89.54}, "sites": [["Pb", "2i", 0.0882, 0.4359, 0.827], ["Pb", "2i", 0.1767, 0.8983, 0.6444], ["Pb", "2i", 0.2677, 0.3596, 0.4481], ["Pb", "2i", 0.3557, 0.829, 0.2608], ["Fe", "1a", 0, 0, 0], ["Fe", "2i", 0.4534, 0.2516, 0.0927], ["F", "2i", 0.0215, 0.875, 0.4498], ["F", "2i", 0.0367, 0.1402, 0.8165], ["F", "2i", 0.078, 0.6152, 0.3687], ["F", "2i", 0.109, 0.6423, 0.6422], ["F", "2i", 0.1709, 0.3695, 0.0852], ["F", "2i", 0.2677, 0.8751, 0.8991], ["F", "2i", 0.3009, 0.1076, 0.0285], ["F", "2i", 0.2925, 0.1374, 0.2821], ["F", "2i", 0.3984, 0.6241, 0.8247], ["F", "2i", 0.3833, 0.6573, 0.1], ["F", "2i", 0.4271, 0.391, 0.6428], ["F", "2i", 0.4851, 0.1325, 0.5437]], "relaxed_in": "r²SCAN+U (U = 2.5 eV on Fe)", "starting_structure": "a measured one from the Crystallography Open Database"}, "values": {"electron_mass_mₑ": "over 50", "electron_masses_by_direction_mₑ": {"at 3° from a": "over 50", "at 5° from b": "over 50", "at 4° from the normal to the ab plane": "over 50"}, "electron_density_of_states_mass_mₑ": 24, "effective_density_of_conduction_states_at_300_K_per_cm3": 3e+21, "conduction_bottom_at": "zone-boundary point k = (0, 0, 0.5)", "distance_to_the_next_conduction_band_of_its_spin_eV": 0.0, "distance_to_the_conduction_bottom_of_the_other_spin_eV": 1.83, "hole_mass_mₑ": "over 50", "hole_masses_by_direction_mₑ": {"at 20° from b": "over 50", "at 20° from a": "over 50", "normal to the ab plane": "over 50"}, "hole_density_of_states_mass_mₑ": 17, "effective_density_of_valence_states_at_300_K_per_cm3": 1.8e+21, "valence_top_at": "zone-boundary point k = (0.5, 0.5, 0.5)", "distance_to_the_next_valence_band_of_its_spin_eV": 2.41, "distance_to_the_valence_top_of_the_other_spin_eV": 1.81}, "ground_state": {"method": "r²SCAN+U", "program": "dft", "energy_above_hull_meV_per_atom": 0, "magnetic_order": "ferrimagnetic", "kind_of_order_is_decided_in_this_method": false}, "notes_on_the_results": {"notes": ["Electrons, whose edge lies at the zone-boundary point k = (0, 0, 0.5): 100 mₑ at 3° from a, 410 at 5° from b and 990 at 4° from the normal to the ab plane, with a harmonic mean of 230. Their density-of-states mass, that of one band with both spins which would hold as many carriers as all their valleys do, is 24.2 mₑ. At the edge's own wavevector, the next band of its spin lies 0.01 eV higher. Among the states within 0.1 eV of the edge, that vertical distance falls to zero. The other spin's edge lies about 1.83 eV higher.", "Holes, whose edge lies at the zone-boundary point k = (0.5, 0.5, 0.5): 4600 mₑ at 20° from b, 6700 at 20° from a and over 100000 normal to the ab plane, with a harmonic mean of 8100. Their density-of-states mass, that of one band with both spins which would hold as many carriers as all their valleys do, is 17.1 mₑ. At the edge's own wavevector, the next band of its spin lies 2.41 eV lower. Among the states within 0.1 eV of the edge, that vertical distance is no smaller. The other spin's edge lies about 1.81 eV lower.", "The remaining notes are on the crystal's structure and ground state.", "The magnetic order is undecided, since the lowest states are too close to rank with confidence."], "on_the_method": {"known_error": "We have no test on magnets or on bands as narrow as its electrons' and holes', whose masses depend strongly on the functional and the U, and whose real carriers often hop as small polarons."}}, "run_times": {"this_property": ["r²SCAN+U single point with band energies, 7 runs (35 atoms, 96 k-points, spin-polarised): from 66 s (bands at 1 k-point) to 3.2 min (bands at 160 k-points) on 16 vCPUs (AMD EPYC), summing to 16 min.", "BoltzTraP2, band interpolation and Boltzmann transport (35 atoms, 7 bands, 62 irreducible k-points): 3 s on 4 vCPUs (Intel Xeon).", "Together these used 4.2 vCPU-hours."]}}